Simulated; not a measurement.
{"formula": "SrHgF5", "space_group": "C2/c", "property": "relaxed structure and formation energy", "method": {"name": "r²SCAN", "program": "dft", "known_error": "On oxides and halides in our tests, it missed measured formation enthalpies by 0.07 eV per atom and volumes by 1% on average. Its competing phases and elements may have used any of our builds. Put on one zero, their energies agreed within 0.13 meV per atom in nine of ten, but about one magnetic run in fifty ended in another state."}, "notes": ["The values with spin–orbit coupling rest on a further run, with no atom moved and the spins started along c. All the others leave it out.", "The hull is built from a list of measured and predicted phases of these elements, in the same method. Most of those were relaxed by a learned potential and then loosely by DFT, which in a few left the potential's cell as it was.", "A label such as F1 counts that element's sites, in the structure's order.", "The formation energy is relative to fcc Sr (ferromagnetic in r²SCAN, unlike the real metal; the moments lower that metal by about 8 meV per Sr atom), solid Hg and F₂ molecules.", "Our list of phases has no other structure of this formula, so none was compared.", "Its gap is called direct or indirect in the zone of the magnetic cell, which is twice as large as the crystal's primitive cell and folds its bands.", "r²SCAN can choose the wrong magnetic order, or give one to a crystal that really has none."], "caution": "Some of these results are doubtful; see the notes after them.", "values": {"formation_energy_eV_per_atom": -2.482, "energy_above_hull_meV_per_atom": 62, "cohesive_energy_eV_per_atom": 3.43, "band_gap_eV": 0.33, "gap_is_direct": true, "least_direct_gap_eV": 0.33, "density_g_per_cm3": 4.81, "volume_Å3_per_atom": 18.88, "magnetic_order": "antiferromagnetic", "kind_of_order_is_decided_in_this_method": true, "net_moment_μB_per_formula_unit": 0.0, "formation_energy_with_spin_orbit_eV_per_atom": -2.489, "band_gap_with_spin_orbit_eV": 0.33, "dimensions_of_bonding": 3, "is_polar": false, "nearest_neighbours_Å": {"Hg–F": 2.03, "Sr–F": 2.4}, "neighbours": {"Sr": "7 F at 2.40 to 2.60 Å [distorted SrF₇ pentagonal bipyramid]", "Hg": "6 F (2 at 2.03, 2 at 2.19 and 2 at 2.28 Å) [HgF₆ octahedron, uneven bonds, angles 76 to 104°]", "F1": "2 Hg at 2.28 Å and 1 Sr at 2.42 Å", "F2": "1 Hg at 2.19 Å and 2 Sr at 2.48 and 2.60 Å", "F3": "1 Hg at 2.03 Å and 1 Sr at 2.40 Å"}, "shortest_distances_of_other_pairs_Å": {"Sr–Hg": 3.87}, "lowest_mixture_of_other_formulas": [{"formula": "SrF2", "space_group": "Fm-3m", "share_of_atoms": 0.429, "formation_energy_eV_per_atom": -4.24, "structure_is_from": "the Materials Project"}, {"formula": "HgF4", "space_group": "P2_1/c", "share_of_atoms": 0.357, "formation_energy_eV_per_atom": -1.067, "structure_is_from": "our own calculations"}, {"formula": "HgF2", "space_group": "Fm-3m", "share_of_atoms": 0.214, "formation_energy_eV_per_atom": -1.614, "structure_is_from": "the Materials Project"}], "energy_above_that_mixture_meV_per_atom": 62}, "structure": {"cell": {"a": 9.823, "b": 7.016, "c": 8.52, "beta": 115.78}, "sites": [["Sr", "4e", 0, 0.4597, 0.25], ["Hg", "4a", 0, 0, 0], ["F", "4e", 0, 0.1143, 0.25], ["F", "8f", 0.002, 0.3107, 0.972], ["F", "8f", 0.2299, 0.0048, 0.616]], "relaxed_in": "r²SCAN", "before_relaxation": {"source": "a calculated one from the Alexandria database", "space_group": "C2/c", "cell": {"a": 8.706, "b": 6.806, "c": 8.631, "beta": 105.94}, "sites": [["Sr", "4e", 0, 0.4764, 0.25], ["Hg", "4a", 0, 0, 0], ["F", "4e", 0, 0.116, 0.25], ["F", "8f", 0.0683, 0.3175, 0.9966], ["F", "8f", 0.2192, 0.1142, 0.6365]]}}, "notes_on_the_results": {"notes": ["DFT reaches this structure both by itself and after a learned potential has taken the relaxation's first steps. No distortion of lower symmetry was looked for, except any that an order of spins or orbitals brings, so the crystal may be unstable against one.", "The crystal's relaxation moved far from the starting structure.", "Through its 7 F, Sr shares edges with 2 Sr and 2 Hg, and corners with 4 Hg. Through its 6 F, Hg shares edges with 2 Sr, and corners with 4 Sr and 2 Hg (Hg–F–Hg 139°).", "Spin–orbit coupling changes the gap by at most a third, and on average narrows the direct gaps by under a third of the least one, so the bands are taken not to be inverted by it.", "In r²SCAN, a gap as narrow as this crystal's is often half the real one, or less."]}, "run_times": {"relaxation_and_ground_state": ["The learned potential PET-MAD, first guess at the structure, which DFT may not use (14 atoms): 12 s on 4 vCPUs (Intel Xeon).", "r²SCAN single point, 3 runs (14 atoms): from 19 s (120 k-points, light settings) to 24 s (48 k-points, spin-polarised) on 4 vCPUs (Intel Xeon), summing to 67 s.", "r²SCAN single point, 17 runs (spin-polarised): from 12 s (14 atoms, 128 k-points, light settings) to 90 s (28 atoms, 192 k-points) on 16 vCPUs (Intel Xeon), summing to 7.7 min.", "r²SCAN relaxation, 3 runs (14 atoms, spin-polarised): from 15 s (60 k-points, 2 steps) to 52 s (144 k-points, 9 steps) on 16 vCPUs (Intel Xeon), summing to 92 s.", "r²SCAN single point with band energies, 3 runs (28 atoms, spin-polarised): from 20 s (24 k-points, bands at 15 k-points) to 2.7 min (192 k-points, bands at 125 k-points) on 16 vCPUs (Intel Xeon), summing to 5.2 min.", "r²SCAN+SOC single point with band energies, 2 runs (28 atoms, 24 k-points): 76 s (with a search for the band edges over many further k-points) and 1.7 min (bands at 15 k-points) on 16 vCPUs (Intel Xeon).", "Together these used 4.7 vCPU-hours."]}}